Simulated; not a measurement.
{"formula": "Ag2Te", "space_group": "P2_1/c", "property": "relaxed structure and ground state", "method": {"name": "r²SCAN0", "program": "dft", "in_general": "The crystal is relaxed with density functional theory in a plane-wave PAW code, using r²SCAN0, a hybrid of r²SCAN with a quarter of exact exchange, with spin. DFT starts from a learned potential's guess (PET-MAD or PET-OMat) where that lies near the starting structure, and from the starting structure too where the guess goes far. A few collinear magnetic orders are tried wherever a moment survives, and the relaxation keeps the starting symmetry unless such an order lowers it. All this is at 0 K, for perfectly ordered crystals, without zero-point energy, spin–orbit coupling, a Hubbard U or long-range dispersion forces. Here r²SCAN relaxes each crystal first and searches its magnetic orders. r²SCAN0 then relaxes it again on a coarser k-mesh, and its energy is corrected to the usual mesh by the change that r²SCAN shows between the two. In HSE06, where we tested it, that leaves an error of about 2 meV per atom in an insulator, and up to 20 in a metal. Where both functionals give a crystal no moments and a gap of over 0.15 eV, and r²SCAN shows that the coarser mesh displaces its structure, that is corrected in the same way.", "caveats": ["Spin–orbit coupling, which is left out, may narrow this gap. In our tests on 257 tellurides, pooled over methods from PBE and r²SCAN to hybrids and G₀W₀, it took 0.2 eV off the gap in the median, and up to 0.6."]}, "values": {"volume_Å3_per_atom": 23.19, "density_g_per_cm3": 8.2, "formation_energy_eV_per_atom": -0.204, "band_gap_eV": 0.88, "least_direct_gap_eV": 0.9, "magnetic_order": "none"}, "structure": {"cell": {"a": 8.048, "b": 4.498, "c": 9.037, "beta": 121.74}, "sites": [["Ag", "4e", 0.0282, 0.1279, 0.1557], ["Ag", "4e", 0.339, 0.6475, 0.3452], ["Te", "4e", 0.2681, 0.154, 0.5259]], "relaxed_in": "r²SCAN0", "starting_structure": "a measured one from the Crystallography Open Database", "before_relaxation": {"space_group": "P2_1/c", "cell": {"a": 8.058, "b": 4.468, "c": 8.977, "beta": 123.03}, "sites": [["Ag", "4e", 0.0188, 0.1507, 0.1478], ["Ag", "4e", 0.3327, 0.6617, 0.337], ["Te", "4e", 0.2718, 0.1584, 0.5293]]}}, "measured": ["Measured at 295 K: a = 8.058 Å, b = 4.468 Å, c = 8.977 Å and β = 123.03° (Acta Crystallographica C, 1993; COD 2001429). The relaxed volume is 2.7% larger. In the measured cell, the relaxed fractional coordinates put every atom within 0.13 Å of its measured place."], "notes_on_the_results": {"notes": ["Relaxed Ag₂Te: space group P2_1/c, 12 atoms in the primitive cell, 23.19 Å³ per atom, 8.20 g/cm³", "Neighbours: Ag1 has 6 Ag at 2.85 to 3.18 Å and 4 Te at 2.85 to 3.14 Å. Ag2 has 4 Te at 2.88 to 3.03 Å and 4 Ag (2 at 2.95, 1 at 3.06 and 1 at 3.18 Å). Te has 8 Ag at 2.85 to 3.14 Å.", "Formation energy: −0.204 eV per atom, from fcc Ag (space group Fm-3m) and trigonal Te (space group P3_121).", "Magnetism: no moments. No lower state with moments came from a search in r²SCAN, or from a start with high spins in r²SCAN0.", "r²SCAN had relaxed the crystal to 23.05 Å³ per atom.", "Band gap (r²SCAN0): 0.88 eV, indirect, from a point near k = (0.1, 0.14, 0.33) to Γ. The least direct gap is 0.90 eV, at Γ. Spin–orbit coupling, which is left out, may narrow this gap. In our tests on 257 tellurides, pooled over methods from PBE and r²SCAN to hybrids and G₀W₀, it took 0.2 eV off the gap in the median, and up to 0.6. Here k is in the reciprocal axes of the conventional cell. On this structure r²SCAN has no gap."]}, "run_times": {"this_calculation": ["r²SCAN single point, 3 runs (12 atoms): from 10 s (48 k-points) to 27 s (32 k-points, spin-polarised) on 4 vCPUs (AMD EPYC), summing to 49 s.", "r²SCAN single point, 4 runs (12 atoms): from 9 s to 26 s (both of those: 120 k-points, spin-polarised, light settings) on 16 vCPUs (AMD EPYC), summing to 71 s.", "r²SCAN relaxation (12 atoms, 140 k-points, 6 steps): 37 s on 16 vCPUs (AMD EPYC).", "r²SCAN0 single point, 6 runs (12 atoms): from 92 s (54 k-points) to 6.9 min (48 k-points, spin-polarised) on 16 vCPUs, summing to 20 min.", "PBEsol+U single point (12 atoms, 12 k-points, spin-polarised): 9 s on 4 vCPUs (AMD EPYC).", "r²SCAN0 relaxation (12 atoms, 48 k-points, 5 steps): 7.9 min on 16 vCPUs (AMD EPYC).", "r²SCAN single point with band energies, 3 runs (12 atoms, 168 k-points): from 10 s (bands at 22 k-points) to 20 s (bands at 223 k-points) on 16 vCPUs (AMD EPYC), summing to 40 s.", "r²SCAN0 single point with band energies, 2 runs (12 atoms, 54 k-points): 2.2 min (bands at 4 k-points) and 3.0 min (bands at 5 k-points) on 16 vCPUs (AMD EPYC).", "Together these used 9.5 vCPU-hours."]}}